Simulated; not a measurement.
{"series": "Li in the voids of amorphous equal alloys of Zr", "what_changes": "the other metal", "about": "These values are gathered from the members' own records, and the series may have further members that aren't given here. A pair of members is compared in the methods that have both. The methods disagree on it if two put it in opposite orders, each by more than any stated margin, and it's otherwise too close to tell if one is within that margin. Signs are counted likewise. A percentage is null where the mean size is within the margin. Agreement between methods doesn't show that they're right.", "quantities": [{"quantity": "the mean solution energy of an extra atom that was put into a void, against its element, in eV", "methods_and_checks": ["Plane-wave PAW DFT, on paths that a learned potential proposed, in cells of 100 to 120 atoms that learned potentials quenched. The other methods are single points on them, and PBEsol's and RPBE's are scaled to their own volumes. This missed its check. In 16 scored cases in glasses of metals alone, the main method's mean barrier was on average 48% from the measured activation energy of diffusion (Hahn et al., 1987; Dörner and Mehrer, 1991; Sharma et al., 1994; Faupel et al., 2003; Rigoni et al., 2024), and too low in all, where our mark was 20%. So these single hops' barriers and rates shouldn't be taken for those of long-range diffusion. Changes between guests in one glass were off by a mean of 0.18 eV, or 65% of their measured size, and 8 of the 8 over 0.3 eV had the right sign. Ag's mean barrier in CuZr was 32% over a doubtful measurement that we had set aside beforehand. No solution energy was checked. Sites differ, so in nitrides and carbides a case's mean solution energy has a standard error of about 0.24 eV (34% of its typical size), and its mean barrier one of 0.23 eV (18%). In other hosts those are 0.16 eV (26%) and 0.18 eV (16%)."], "members": [{"member": "amorphous Co₅₀Zr₅₀"}, {"member": "amorphous Ni₅₀Zr₅₀", "note": "In 1 of 6 places it took a host atom's site. Its record has doubts on 1 of 6 places.", "r²SCAN": 0.72, "PBEsol": 0.74, "RPBE": 0.67}, {"member": "amorphous Cu₅₀Zr₅₀", "r²SCAN": 0.73, "PBEsol": 0.74, "RPBE": 0.69}, {"member": "amorphous Ru₅₀Zr₅₀", "note": "In 2 of 6 places it took a host atom's site.", "PBEsol": 0.47, "RPBE": 0.47}]}, {"quantity": "the mean barrier of the lowest single hop that was found from where it came to rest, in eV", "methods_and_checks": ["Plane-wave PAW DFT, on paths that a learned potential proposed, in cells of 100 to 120 atoms that learned potentials quenched. The other methods are single points on them, and PBEsol's and RPBE's are scaled to their own volumes. This missed its check. In 16 scored cases in glasses of metals alone, the main method's mean barrier was on average 48% from the measured activation energy of diffusion (Hahn et al., 1987; Dörner and Mehrer, 1991; Sharma et al., 1994; Faupel et al., 2003; Rigoni et al., 2024), and too low in all, where our mark was 20%. So these single hops' barriers and rates shouldn't be taken for those of long-range diffusion. Changes between guests in one glass were off by a mean of 0.18 eV, or 65% of their measured size, and 8 of the 8 over 0.3 eV had the right sign. Ag's mean barrier in CuZr was 32% over a doubtful measurement that we had set aside beforehand. No solution energy was checked. Sites differ, so in nitrides and carbides a case's mean solution energy has a standard error of about 0.24 eV (34% of its typical size), and its mean barrier one of 0.23 eV (18%). In other hosts those are 0.16 eV (26%) and 0.18 eV (16%)."], "members": [{"member": "amorphous Co₅₀Zr₅₀"}, {"member": "amorphous Ni₅₀Zr₅₀", "note": "In 1 of 6 places it took a host atom's site. Its record has doubts on 1 of 6 places.", "r²SCAN": 0.78, "PBEsol": 0.76, "RPBE": 0.76}, {"member": "amorphous Cu₅₀Zr₅₀", "r²SCAN": 0.7, "PBEsol": 0.66, "RPBE": 0.57}, {"member": "amorphous Ru₅₀Zr₅₀", "note": "In 2 of 6 places it took a host atom's site.", "r²SCAN": 0.88, "PBEsol": 0.88, "RPBE": 0.84}]}, {"quantity": "the mean energy at that hop's top, against the guest's element, in eV", "methods_and_checks": ["Plane-wave PAW DFT, on paths that a learned potential proposed, in cells of 100 to 120 atoms that learned potentials quenched. The other methods are single points on them, and PBEsol's and RPBE's are scaled to their own volumes. This missed its check. In 16 scored cases in glasses of metals alone, the main method's mean barrier was on average 48% from the measured activation energy of diffusion (Hahn et al., 1987; Dörner and Mehrer, 1991; Sharma et al., 1994; Faupel et al., 2003; Rigoni et al., 2024), and too low in all, where our mark was 20%. So these single hops' barriers and rates shouldn't be taken for those of long-range diffusion. Changes between guests in one glass were off by a mean of 0.18 eV, or 65% of their measured size, and 8 of the 8 over 0.3 eV had the right sign. Ag's mean barrier in CuZr was 32% over a doubtful measurement that we had set aside beforehand. No solution energy was checked. Sites differ, so in nitrides and carbides a case's mean solution energy has a standard error of about 0.24 eV (34% of its typical size), and its mean barrier one of 0.23 eV (18%). In other hosts those are 0.16 eV (26%) and 0.18 eV (16%)."], "members": [{"member": "amorphous Co₅₀Zr₅₀"}, {"member": "amorphous Ni₅₀Zr₅₀", "note": "In 1 of 6 places it took a host atom's site. Its record has doubts on 1 of 6 places.", "r²SCAN": 1.5, "PBEsol": 1.5, "RPBE": 1.43}, {"member": "amorphous Cu₅₀Zr₅₀", "r²SCAN": 1.43, "PBEsol": 1.41, "RPBE": 1.26}, {"member": "amorphous Ru₅₀Zr₅₀", "note": "In 2 of 6 places it took a host atom's site.", "r²SCAN": 1.41, "PBEsol": 1.35, "RPBE": 1.31}]}]}